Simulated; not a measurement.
{"formula": "Ag3SbSe2S2", "space_group": "C2", "property": "Pockels effect", "method": {"name": "r²SCAN perturbation theory for χ⁽²⁾, the Raman tensors and the Born charges, and r²SCAN+rVV10 finite displacements for the vibrations at Γ, in a clamped cell at 0 K and at low optical frequency", "program": "The DFT code, with our own scripts for combining those by Veithen, Gonze and Ghosez's formula", "known_error": "The error of these figures isn't known, since our tests against measurement counted no such run."}, "notes": ["The values leave out spin–orbit coupling.", "The remaining notes are on the crystal's structure and ground state.", "r²SCAN+rVV10 puts Cu's and Ag's filled d levels too high, so such a compound's gap is typically 0.6 to 1.1 eV too narrow, and can close."], "caution": "Some of these results are doubtful; see the notes after them.", "structure": {"cell": {"a": 12.658, "b": 5.694, "c": 6.146, "beta": 118.6}, "sites": [["Ag", "2a", 0, 0, 0], ["Ag", "4c", 0.2189, 0.3446, 0.2693], ["Sb", "2b", 0, 0.4442, 0.5], ["Se", "4c", 0.1434, 0.1693, 0.8355], ["S", "4c", 0.1101, 0.6725, 0.3518]], "relaxed_in": "r²SCAN+rVV10", "starting_structure": "a calculated one from the Open Quantum Materials Database"}, "values": {"largest_r_pm_per_V": null, "largest_n3r_pm_per_V": null, "largest_n3r_over_the_permittivity_along_the_field_pm_per_V": null}, "ground_state": {"method": "r²SCAN+rVV10", "program": "dft", "energy_above_hull_meV_per_atom": 42, "magnetic_order": "none"}, "notes_on_the_results": {"notes": ["This run failed a check, so its figures are only in these notes, as calculated, and aren't given as values. In r²SCAN+rVV10 the least direct gap is only 0.53 eV, which is too small for us to rely on a response of third order.", "The electrons' response keeps r²SCAN's own gap, which is about 0.6 eV on its k-mesh, though a mesh can miss the band edges. The cell is clamped, as above its acoustic resonances, so the part that a piezoelectric strain adds is left out.", "r in pm/V, with its electrons' and its ions' parts in brackets, and x along a, y along b and z normal to both: r₄₃ = +14.6 (+9.11, +5.46), r₃₂ = +10.8 (+7.73, +3.12), r₄₁ = +8.47 (+5.96, +2.52), r₆₃ = +7.67 (+6.11, +1.56), r₂₂ = +6.83 (+6.61, +0.22), r₅₂ = +5.63 (+5.25, +0.38), and the other independent entries are smaller.", "The largest coefficient for any polarisation of the light and direction of the field is 21.4 pm/V, for light polarised at θ = 48° from z and φ = 64° from x, and a field at θ = 40° from z and φ = 51° from x. The clamped permittivity along that field is 14.2.", "Of that coefficient, taken as positive, the electrons give +15.5 pm/V and the ions +5.89. The ions' largest parts come from the vibrations at 39 cm⁻¹ (+2.05 pm/V, with its kinetic energy 69% on Ag and 26% on Se), 208 cm⁻¹ (+1.97 pm/V, with 85% on S and 11% on Ag) and 325 cm⁻¹ (+1.03 pm/V, with 84% on S and 15% on Sb).", "The electrons' refractive index n at low frequency is 2.958 for light polarised at θ = 60° from z and φ = 180° from x; 3.087 along b; 3.334 at θ = 30° from z and φ = 0° from x (x lies along a, and z is normal to a and b). A field E changes the refractive index n by −n³rE/2.", "The product n³r reaches 719 pm/V, for about the same light and field as r.", "The ratio of n³r to the clamped permittivity along the field reaches 51.3 pm/V, for about the same light and field as n³r.", "The k-points, the basis and the real-space grids leave an error of up to about 7% of the largest entry of χ⁽²⁾ or of the Raman tensors. That is the program's own bound, whose part from the k-points was 2 to 25 times the true error in our tests.", "The remaining notes are on the crystal's structure and ground state.", "The crystal's relaxation moved far from the starting structure."]}, "run_times": {"this_property": ["r²SCAN DFPT Raman tensors and χ⁽²⁾ with their ground state (8 atoms, 4×4×4 k-mesh, 8×8×8 k-mesh for the field's response in a reduced basis): 25 min on 16 vCPUs (AMD EPYC).", "r²SCAN+rVV10 finite-difference Γ-point phonons with their ground state (8 atoms, 200 k-points): 6.3 min on 16 vCPUs (AMD EPYC).", "r²SCAN DFPT permittivity and Born charges with their ground state (8 atoms, 200 k-points, 1,728-point k-mesh for the field's response in a reduced basis): 17 min on 16 vCPUs (AMD EPYC).", "Together these used 13 vCPU-hours."]}}